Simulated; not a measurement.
{"formula": "AgGaTeSe", "space_group": "Cc", "property": "Pockels effect", "method": {"name": "r²SCAN perturbation theory for χ⁽²⁾, the Raman tensors and the Born charges, and r²SCAN+rVV10 finite displacements for the vibrations at Γ, in a clamped cell at 0 K and at low optical frequency", "program": "The DFT code, with our own scripts for combining those by Veithen, Gonze and Ghosez's formula", "known_error": "In our tests on three crystals whose gaps in r²SCAN are under 1.5 eV, CdSe's r was 0.9 times the measured one, GaAs's 1.4 times, and CuCl's had the wrong sign."}, "notes": ["r is in Voigt's notation, with x along a, y along b and z normal to both. Symmetry gives the entries that aren't listed, and all change sign in the inverted crystal.", "Each largest value is over all polarisations of the light and directions of the field. The field's sense, which isn't given, is the one that makes r positive, and its parts' signs follow that.", "A field E changes the refractive index n by −n³rE/2.", "The electrons' and the ions' parts are given for the six largest entries only.", "The values leave out spin–orbit coupling.", "The remaining notes are on the crystal's structure and ground state.", "r²SCAN+rVV10 puts Cu's and Ag's filled d levels too high, so such a compound's gap is typically 0.6 to 1.1 eV too narrow, and can close."], "structure": {"cell": {"a": 8.706, "b": 8.704, "c": 7.113, "beta": 126.12}, "sites": [["Ag", "4a", 0, 0.135, 0], ["Ga", "4a", 0.0229, 0.3848, 0.4991], ["Te", "4a", 0.152, 0.1351, 0.7505], ["Se", "4a", 0.1268, 0.3899, 0.2485]], "relaxed_in": "r²SCAN+rVV10", "starting_structure": "a calculated one from the Open Quantum Materials Database"}, "values": {"largest_r_pm_per_V": 8.19, "largest_n3r_pm_per_V": 220, "largest_n3r_over_the_permittivity_along_the_field_pm_per_V": 19.1, "of_the_largest_r": {"light_polarised": "at θ = 52° from z and φ = 0° from x", "field": "at θ = 52° from z and φ = 0° from x", "electrons_part_pm_per_V": 7.28, "ions_part_pm_per_V": 0.91, "clamped_permittivity_along_the_field": 11.6, "vibrations_that_give_most": [{"frequency_cm-1": 159, "part_pm_per_V": 0.83, "kinetic_energy": "69% on Se and 28% on Ag"}, {"frequency_cm-1": 203, "part_pm_per_V": -0.48, "kinetic_energy": "57% on Ga and 42% on Te"}, {"frequency_cm-1": 121, "part_pm_per_V": 0.23, "kinetic_energy": "51% on Ag, 28% on Te and 16% on Ga"}]}, "r_pm_per_V": {"r42": -5.82, "r51": 5.68, "r23": -5.47, "r13": 5.22, "r53": 1.94, "r31": 1.39, "r62": 0.79, "r21": 0.68, "r11": 0.68, "r33": -0.22}, "electrons_parts_pm_per_V": {"r42": -5.16, "r51": 4.91, "r23": -5.2, "r13": 4.95, "r53": 1.59, "r31": 1.53}, "ions_parts_pm_per_V": {"r42": -0.66, "r51": 0.77, "r23": -0.27, "r13": 0.27, "r53": 0.35, "r31": -0.14}, "refractive_indices_for_light_polarised": {"at θ = 61° from z and φ = 180° from x": 2.97, "along b": 2.98, "at θ = 29° from z and φ = 0° from x": 3.0}}, "ground_state": {"method": "r²SCAN+rVV10", "program": "dft", "energy_above_hull_meV_per_atom": 12, "magnetic_order": "none"}, "notes_on_the_results": {"notes": ["The electrons' response keeps r²SCAN's own gap, which is about 0.8 eV on its k-mesh, though a mesh can miss the band edges. The cell is clamped, as above its acoustic resonances, so the part that a piezoelectric strain adds is left out.", "The product n³r is largest for about the same light and field as r.", "The ratio of n³r to the clamped permittivity along the field is largest for about the same light and field as r."]}, "run_times": {"this_property": ["r²SCAN DFPT Raman tensors and χ⁽²⁾ with their ground state (8 atoms, 4×4×4 k-mesh, 294-point k-mesh for the density and further k-points of its own for the field's response): 20 min on 16 vCPUs (AMD EPYC).", "r²SCAN+rVV10 finite-difference Γ-point phonons with their ground state (8 atoms, 180 k-points): 3.2 min on 16 vCPUs (AMD EPYC).", "r²SCAN DFPT permittivity and Born charges with their ground state (8 atoms, 180 k-points, further k-points of its own for the field's response): 4.0 min on 16 vCPUs (AMD EPYC).", "Together these used 7.4 vCPU-hours."]}}